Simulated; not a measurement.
{"property": "migration barrier of a dopant or an impurity", "host": "AlN", "host_structure": "wurtzite", "guest": "Cr", "defect": "interstitial Cr", "charge": 3, "unpaired_electrons": 3, "choice_of_charge": "A rough first look in r²SCAN tried the charges +3, +2, +1 and 0. This one was taken as the lowest of those over part of the gap. It needn't be the stable one at a given Fermi level.", "definition": "The highest point of the lowest path that was found on which the guest can travel without end in at least one direction, counted from the defect's lowest form (a form is a relaxed local minimum), at a fixed charge and spin. As for diffusion in equilibrium, the path needn't pass through that form, though a guest that starts there has to get out of it first. The guest may take a host atom's site while that atom stays beside it (within 3.3 Å for the lowest form, unless the path has a lower one, and about 4.7 Å on the way, or 0.3 Å more in the larger cell). It leaves out the energy to form the defect, and any trapping at others.", "method": "Plane-wave PAW DFT in our DFT code, on the host's r²SCAN lattice, with the supercell fixed and all atoms free. Forms were relaxed from many starts and joined by climbing-image elastic bands, in r²SCAN at 420 eV, in 96 sites with one mean-value k-point. The search then went on from its low forms and hops in 300 sites with the Γ point. In all it took 111 relaxations and 114 bands in r²SCAN. r²SCAN's barrier is from single points on the deciding structures, at 520 eV with one mean-value k-point. HSE06's adds to each of those the change from r²SCAN to HSE06 in the 96-site cell, where both relaxed the forms and the bands. HSE06 had no search of its own. The number of unpaired electrons was held, and a path on which it changes could be lower. A charged cell has a uniform background, and no correction, which would nearly cancel in a barrier. There is no zero-point, thermal, spin–orbit or added dispersion term.", "known_errors": "Against measured barriers of interstitials, r²SCAN missed 13 in covalent semiconductors, mostly silicon, by 0.11 eV on average (at worst 0.75 too low); 5 of H, Li and He in TiO₂, SnO₂ and In₂O₃ by 0.42 eV on average (at worst 1.15 too low); and 10 loosely measured ones, most in nitrides, by 0.43 eV on average (at worst 1.15 too low). HSE06 did about as well. None was of a halogen or in HfO₂, ZrO₂ or Al₂O₃, and a measured barrier can include trapping or be along a harder direction. The search can miss a lower form or path. A second one, with other random starts and twice the effort, moved 3 of 97 barriers by over 0.1 eV. VASP, on the same structures, came within 0.02 eV of 18 r²SCAN barriers of closed-shell defects in hosts with a gap, on average, and 0.11 at worst.", "migration_barrier_eV": {"r2SCAN": 2.41, "HSE06": 2.33}, "r2SCAN_barrier_is_for_travel": "within the (0 0 1) plane", "directions": {"about": "These are r²SCAN's as relaxed, and those by extent count from form A. Directions and planes are in the conventional cell, and stand for their equivalents, which together may span more dimensions than one path does. All but the lowest had a lighter search, and so are upper bounds.", "r2SCAN_barriers_by_extent_of_travel_eV": {"within the (0 0 1) plane": 2.41, "in all three dimensions": 2.64}}, "path": {"about": "Structures and energies here are r²SCAN's as relaxed, before the final single points, and energies count from form A. A letter stands for all of a form's copies by symmetry, and a hop may be taken either way. Up to five of the lowest forms are listed, with those on the path. Other atoms than those named may lie well off their sites.", "forms": {"A": {"r2SCAN_energy_eV": 0.0, "is": "Cr between the sites. Nearest to the guest are 5 N at 1.93 to 2.15 Å, 2 Al at 2.33 Å and 1 N at 2.35 Å."}, "B": {"r2SCAN_energy_eV": 0.02, "is": "Cr between the sites. Nearest to the guest are 6 N at 2.01 to 2.18 Å and 3 Al at 2.28 Å."}, "C": {"r2SCAN_energy_eV": 1.31, "is": "Cr 0.6 Å from a site of Al, with a displaced Al atom 2.4 Å from it. Nearest to the guest are 3 N at 1.82 to 1.99 Å and 1 N at 2.27 Å."}, "D": {"r2SCAN_energy_eV": 1.47, "is": "Cr 0.4 Å from a site of Al, with a displaced Al atom 2.4 Å from it. Nearest to the guest are 4 N at 1.85 to 2.15 Å."}, "E": {"r2SCAN_energy_eV": 1.89, "is": "Cr 0.3 Å from a site of Al, with a displaced Al atom 2.5 Å from it. Nearest to the guest are 4 N at 1.88 to 2.09 Å."}}, "hops": [{"hop": 1, "between": ["A", "B"], "largest_moves": "Al by 0.6 Å", "r2SCAN_energies_along_it_eV": [0.0, 0.05, 0.09, 0.06, 0.03]}, {"hop": 2, "between": ["A", "E"], "largest_moves": "Al by 1.7 Å and Cr by 1.6 Å", "r2SCAN_energies_along_it_eV": [0.0, 0.86, 2.09, 2.41, 2.25, 2.03, 2.04, 1.89], "is_the_highest": true, "its_moments_or_occupations_change_on_the_way": true}, {"hop": 3, "between": ["E", "E"], "largest_moves": "Al by 0.7 Å and Al by 0.7 Å", "r2SCAN_energies_along_it_eV": [1.89, 2.03, 2.02, 2.05, 1.89]}], "a_sequence_of_hops_that_repeats": [1, 1, 2, 3, 2], "at_the_highest_saddle": "Nearest to the guest are 3 N at 1.84 to 2.00 Å.", "in_HSE06": "Its value is from another path than this one, which comes close in r²SCAN."}, "r2SCAN_as_relaxed_by_sites_in_the_supercell_eV": {"96": 2.28, "300": 2.41, "96, for the larger cell's form and saddle": 2.46}, "structures": {"about": "The cells are the host's r²SCAN ones. The atoms are those within 4.5 Å of the guest, in Å from it, as r²SCAN relaxed them. The saddle needn't lie beside the lowest form.", "space_group": "P6_3mc (186)", "conventional_cell_ang": [[3.107, 0.0, 0.0], [-1.553, 2.69, 0.0], [0.0, 0.0, 4.978]], "supercell_ang": [[0.0, 0.0, 14.935], [15.533, 0.0, 0.0], [-7.767, 13.452, 0.0]], "lowest_form": ["Cr 0.00 0.00 0.00", "N 1.31 -0.76 1.20", "N -1.63 -0.78 1.01", "N -0.14 1.80 1.01", "N -0.18 -1.64 -1.39", "N 1.32 0.98 -1.39", "Al -1.93 -0.89 -0.96", "Al -0.19 2.11 -0.96", "N -1.66 0.96 -1.36", "Al 1.53 -0.88 -1.66", "Al 1.48 1.04 1.82", "Al -0.16 -1.80 1.82", "Al -1.77 1.02 1.74", "Al 2.96 1.89 -0.78", "Al -0.16 -3.51 -0.78", "N 2.96 1.89 1.10", "N -0.16 -3.51 1.10", "Al 2.93 -1.69 1.67", "Al 1.38 1.09 -3.38", "Al -0.25 -1.74 -3.38", "N 3.06 -1.77 -1.51", "Al -3.29 1.90 -0.80", "Al -1.73 1.00 -3.33", "N -3.27 1.89 1.09", "N 1.41 -0.81 -3.70", "N 1.39 1.01 3.66", "N -0.18 -1.71 3.66", "Al -0.16 3.70 1.68", "Al -3.28 -1.71 1.68", "N -0.17 3.81 -1.46", "N -3.39 -1.76 -1.46", "N -1.71 0.99 3.60", "N -0.19 1.92 -3.87", "N -1.76 -0.80 -3.87"], "highest_saddle": ["Cr 0.00 0.00 0.00", "N 0.06 0.88 1.61", "N -1.55 -0.07 -1.02", "N 1.68 -0.06 -1.08", "Al -1.59 -1.92 -0.46", "Al 1.19 1.61 -1.58", "Al 1.68 -1.92 -0.46", "N -1.48 -1.74 1.44", "Al -1.58 0.01 2.18", "Al 1.68 0.00 2.18", "N 1.60 -1.74 1.43", "N 0.06 -2.68 -1.03", "N 0.08 2.92 -1.17", "Al -3.07 0.92 -0.41", "Al -1.48 0.03 -2.91", "Al 0.06 -2.68 2.07", "Al 3.28 0.83 -0.34", "Al 0.05 2.73 2.08", "N 0.18 1.00 -3.36", "N -3.05 0.92 1.48", "N 3.17 0.90 1.51", "Al 1.71 -0.14 -3.21", "Al -1.51 3.62 -0.45", "Al 0.05 -2.72 -2.95", "N 2.93 2.57 -1.10", "Al 1.57 3.78 -0.37", "N -1.49 3.59 1.45", "N -1.47 -1.76 -3.50", "N -3.05 2.70 -1.03", "N 1.60 3.62 1.48", "N -3.10 -2.72 -1.05", "Al -0.04 2.95 -3.13", "N -1.50 0.02 4.03", "N 3.21 -2.72 -1.05", "N 1.62 0.01 4.03", "N 1.62 -1.89 -3.56"]}, "warnings_in_any_run_including_those_set_aside": {"cutoff_below_recommended": "The cutoff of 420 eV is below the recommended 500 eV.", "changed_orbitals": "An atom's p, d or f electrons moved to other orbitals or atoms between two SCF runs.", "changed_spin": "The magnetic moment of an atom or the cell changed by 0.5 Bohr magnetons between two SCF runs.", "neb_electronic_states": "The barrier may be based on energies from two different electronic states.", "neb_end_point": "The last end point is at least 0.163 eV higher than another geometry on the same side of the energy maximum, so the barrier from this end point is underestimated."}, "run_times": ["a first look at one charge, with several r²SCAN relaxations side by side, in our DFT code (97 atoms): 457 s on 16 vCPUs (AMD EPYC).", "a stretch of the search, which is many r²SCAN relaxations and elastic bands, in our DFT code, 5 runs (97 to 301 atoms): 3,406 to 6,251 s each on 16 vCPUs (AMD EPYC).", "r²SCAN single point, in our DFT code, 4 runs (97 atoms): 16 to 31 s each on 16 vCPUs (AMD EPYC).", "r²SCAN single point, at the higher cutoff and on the finer mesh, in our DFT code, 4 runs (301 atoms): 98 to 117 s each on 16 vCPUs (AMD EPYC).", "relaxations in r²SCAN and then in HSE06, in our DFT code, 2 runs (97 atoms): 117 to 133 s each on 16 vCPUs (AMD EPYC).", "elastic bands in r²SCAN and then in HSE06, with their ends' relaxations, in our DFT code, 2 runs (97 atoms): 756 to 1,044 s each on 16 vCPUs (AMD EPYC).", "HSE06 single point, in our DFT code (97 atoms): 84 s on 16 vCPUs (AMD EPYC)."]}